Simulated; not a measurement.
{"title": "HF breaking the Si–O back bond of (*O)₂SiF(OH), with NH₃ as the proton's relay, on amorphous SiO₂ with 4.1 OH per nm², at site 2", "sort": "cleavage of a back bond", "process": "chemical etching, by neutral molecules or atoms in a vacuum, with no ions, light or solvent", "equation": "(*O)₂SiF(OH) + HF(g) + NH₃(g) → (*O)SiF₂(OH) + *OH + NH₃(g)", "notation": "A star marks an atom that is bound to the rest of the solid, a dot a dangling bond, and (g) one molecule or atom in the gas.", "surface": "amorphous SiO₂ with 4.1 OH per nm². On the reacting Si atom, F took the place of OH. The values are those of this slab's site 2 alone, and a glass's other sites can differ widely, even with the same formula.", "molecules": ["HF, hydrogen fluoride", "NH₃, ammonia"], "series": [{"series": "A molecule breaks one of a surface atom's bonds (the etchant: HF; the surface: amorphous SiO₂ with 4.1 OH per nm²; the site: 2; the bond: to *O (a back bond); the atom's end groups: F(OH); the atom's bonds to the solid: 2)", "what_changes": "the proton's relay", "here": "NH₃"}, {"series": "A molecule breaks one of a surface atom's bonds (the etchant: HF; the proton's relay: NH₃; the surface: amorphous SiO₂ with 4.1 OH per nm²; the site: 2; the bond: to *O (a back bond); the atom's bonds to the solid: 2)", "what_changes": "the atom's end groups", "here": "F(OH)"}, {"series": "A molecule breaks one of a surface atom's bonds (the etchant: HF; the proton's relay: NH₃; the atom's end groups: F(OH); the atom's bonds to the solid: 2; the kind of bond: one to the solid)", "what_changes": "the surface and its site", "here": "amorphous SiO₂ with 4.1 OH per nm²; site 2; (*O)₂SiF(OH); bond to *O (a back bond)"}], "method": {"slab": "The slab was cut from a glass that the learned potential PET-MAD-S 1.6 quenched from the melt, and that r²SCAN+rVV10 relaxed to zero stress. Its lower part is held, and the cut bonds there are capped with H or OH. That potential chose which silanols to condense, and annealed the top, and r²SCAN+rVV10 then chose among several forms. For this record DFT relaxed all but the 34 held atoms of the slab's 100 (Si₂₉H₁₁O₅₉F), in a periodic cell of 12.05 by 12.04 Å at 91° (1.45 nm²) that is 27.5 Å high.", "dft": "Plane-wave PAW DFT, with a cutoff of 570 eV (around which the plane waves fade out), the Γ point alone, Gaussian smearing of 0.01 eV and a dipole correction. Each gas is one molecule in a box, at the same cutoff. Structures were converged on r²SCAN+rVV10's own forces, to 0.03 eV/Å unless a doubt says otherwise, by our optimiser, in which a learned potential only chooses the next point. Each energy is then a single point with a search for lower electronic states, magnetic ones included. The values in HSE06-D3(BJ), rev-vdW-DF2, RPBE and ωB97M-V are such single points on r²SCAN+rVV10's structures, and not those methods' own minima or saddles. RPBE has no dispersion term, so can put a state that dispersion binds, as it does a large adsorbed molecule, far too high.", "search": "Paths were searched with the potential PET-MAD (PET-MAD-S 1.6, learned from r²SCAN without spin), with D3(BJ) added. From 2 choices of reacting atoms it relaxed 194 poses with the bonds half made, tried to climb from 28 of them to saddles, and drove the bonds from 16 other starts, and found 21 paths, repeats included. 6 of the lowest paths were then tried in DFT. The record gives one that runs downhill from the gas if there is one, and otherwise the lowest, preferring those without side reactions. Each saddle has a negative curvature in DFT, and was followed down on both sides. A lower path, or another reaction altogether, may exist. Any barrier between the gas and the path's start wasn't searched for in DFT. Beside those counts, a second search from 39 new starts, with another learned potential, offered DFT two further paths. The path that is given came from it. The lowest product was also sought by a second search, from new starts. Adsorbed forms were then sought again, by 236 relaxations on PET-MAD, this time also keeping those in which a proton passes to a base. DFT relaxed 2 of the new forms. DFT also relaxed an adsorbed form that an earlier search had met on this surface, for this step or another. That gave the adsorbed complex.", "clusters": "A value “on a cluster” is the slab's in ωB97M-V, plus the named method's less ωB97M-V's on H9F2NO3Si2, which is cut from each structure around the reacting atoms, with H on its 4 cut bonds. A gas is its own cluster. Those runs are the DFT code's, all-electron and scalar-relativistic, with the functionals in x2c-TZVPPall with added diffuse functions, and with no counterpoise correction. CCSD(T) is on restricted Hartree–Fock orbitals, with a frozen core and frozen natural orbitals, in x2c-TZVPPall, and MP2 adds the step to x2c-QZVPPall with diffuse functions, without extrapolating. Whatever the cluster leaves out, such as most of a molecule's binding by dispersion, stays the hybrid's. As a test of the cut, the change from r²SCAN+rVV10 to ωB97M-V in the barrier differs by 0.08 eV between cluster and slab, or 13% of that value. The lowest product has a cluster of its own, around its reacting atoms and any other changed bonds, which is cut from the surface before the step too. No test of that cut is given.", "zero_point_terms": "They are harmonic, from the vibrations of 13 atoms at and around the reacting bonds, with all the others held.", "warnings": "The optimiser's points go through the program's interface for dynamics, which can warn of a trajectory's energy whenever the search jumps to an unrelated structure. A real change of electronic state at a given structure shows against its single point, and is then listed as a doubt."}, "known_errors": ["Where 17 saddles from the same search were set against experiments, mostly for small molecules on silicon and metals, r²SCAN+rVV10's energy from the gas was off by 0.38 eV on average (70% of their mean size), and too low in 16. Against seven measured activation energies of eliminations from silanes, halodisilanes and germanes in the gas, r²SCAN+rVV10 with zero-point terms was off by 0.18 eV on average (8%), and missed our mark on the changes between like reactions (0.28 eV off, or about 100% of their mean size). On those molecules ωB97M-V (7%) and CCSD(T) (5%) met our marks. The highest step of one atom's removal didn't predict the measured activation energies of eight whole etches of Si and SiO₂, and missed our mark. Three of those, all by halogens or their atoms, had a stage for which no path to a stable product was found, and the other five were off by 0.8 eV on average (about 80%).", "In a random 44 steps with a whole barrier, a harder search from another seed moved that by a mean 0.04 eV (3%), and lowered no highest saddle by over 0.05 eV, but in two it found only a barrier 0.3 or 0.5 eV (5 or 48%) higher. Of eight with a partial or stray path, it lowered one by 1.05 eV (75% of those barriers' mean). Of 11 with no barrier, it gave a saddle in one. ", "Energies are electronic ones, extrapolated to no smearing, with no zero-point, thermal or entropy terms and no spin–orbit coupling. They hold for this slab and coverage, and the slab's size wasn't varied for this case.", "A lower adsorbed form may still lie nearby. "], "doubts": ["This is one patch of 1.5 nm² of one glass, whose sites differ from each other and from other patches'. It has strained small rings, and hollows about 5 Å deep."], "reacting_bonds": {"mechanism_searched": "The reacting Si atom gains F, and the O atom from which it parts gains H. The proton goes by way of NH₃, which takes it and gives up one of its own.", "site_and_mechanism": "by a relay", "bonds_to_form": ["Si72–F101", "N103–H102", "O70–H104"], "bonds_to_break": ["F101–H102", "N103–H104", "Si72–O70"]}, "outcome": "Two saddles were found on the path. The step's largest rise is from the adsorbed complex to the products apart.", "values": [{"quantity": "barrier", "definition": "The energy of saddle 2 less that of the adsorbed complex. It's the path's largest rise from a minimum to a later saddle. The path itself starts 0.38 eV above the latter, and no barrier between those two was calculated. Each method takes its own largest such value, among the sound states that it calculated, so in CCSD(T) on a cluster it's from the adsorbed complex to saddle 1.", "eV": {"r²SCAN+rVV10": 0.62, "CCSD(T) on a cluster": 0.56, "HSE06-D3(BJ)": 0.58, "rev-vdW-DF2": 0.63, "RPBE": 0.64, "ωB97M-V": 0.56}, "agreement": "The slab's 4 methods with dispersion span 0.07 eV, or 11% of r²SCAN+rVV10's value.", "zero_point_term_to_add_eV": {"r²SCAN+rVV10": -0.08}}, {"quantity": "saddle's energy from the gas", "definition": "The energy of saddle 2 less that of the reactants apart. It's negative where the saddle lies below the gas's level. Each method takes its own largest such value, among the sound states that it calculated, so in CCSD(T) on a cluster and HSE06-D3(BJ) it's from the reactants apart to saddle 1.", "eV": {"r²SCAN+rVV10": -1.12, "CCSD(T) on a cluster": -0.8, "HSE06-D3(BJ)": -0.9, "rev-vdW-DF2": -0.94, "RPBE": -0.09, "ωB97M-V": -0.93}, "agreement": "The slab's 4 methods with dispersion agree on the sign, and span 0.22 eV, or 20% of r²SCAN+rVV10's value. RPBE, without dispersion, has the same sign as r²SCAN+rVV10.", "zero_point_term_to_add_eV": {"r²SCAN+rVV10": 0.13}}, {"quantity": "reverse barrier", "definition": "The energy of saddle 1 less that of intermediate 2. It's the largest such rise on the way back from the path's end. Each method takes its own largest such value, among the sound states that it calculated, so in RPBE it's from the path's end to saddle 2.", "eV": {"r²SCAN+rVV10": 0.31, "CCSD(T) on a cluster": 0.33, "HSE06-D3(BJ)": 0.33, "rev-vdW-DF2": 0.28, "RPBE": 0.24, "ωB97M-V": 0.31}, "agreement": "The slab's 4 methods with dispersion span 0.05 eV, or 16% of r²SCAN+rVV10's value.", "zero_point_term_to_add_eV": {"r²SCAN+rVV10": -0.1}}, {"quantity": "largest rise", "definition": "Each method's own largest rise from one state to a later one, between the reactants and the products, among the states that it calculated. In r²SCAN+rVV10 it's from the adsorbed complex to the products apart. In r²SCAN+rVV10 its surface after the step lies 0.31 eV above the lowest product found, so a better way to the gas may need up to that much less.", "eV": {"r²SCAN+rVV10": 1.32, "CCSD(T) on a cluster": 1.02, "HSE06-D3(BJ)": 1.21, "rev-vdW-DF2": 1.29, "RPBE": 0.76, "ωB97M-V": 1.11}, "agreement": "The slab's 4 methods with dispersion span 0.21 eV, or 16% of r²SCAN+rVV10's value.", "zero_point_term_to_add_eV": {"r²SCAN+rVV10": -0.13}}, {"quantity": "adsorption energy", "definition": "The energy of the adsorbed complex less that of the reactants apart. It's negative where the gas binds, and includes a proton's move to a base. Only places near the reacting sites were searched.", "eV": {"r²SCAN+rVV10": -1.74, "CCSD(T) on a cluster": -1.36, "HSE06-D3(BJ)": -1.48, "rev-vdW-DF2": -1.57, "RPBE": -0.73, "ωB97M-V": -1.48}, "agreement": "The slab's 4 methods with dispersion agree on the sign, and span 0.26 eV, or 15% of r²SCAN+rVV10's value. RPBE, without dispersion, has the same sign as r²SCAN+rVV10.", "zero_point_term_to_add_eV": {"r²SCAN+rVV10": 0.21}}, {"quantity": "reaction energy", "definition": "The energy of the products apart less that of the reactants apart. It's negative where the step releases energy. The surface after was relaxed from this path's end, and may not be in its lowest form.", "eV": {"r²SCAN+rVV10": -0.42, "CCSD(T) on a cluster": -0.34, "HSE06-D3(BJ)": -0.28, "rev-vdW-DF2": -0.28, "RPBE": 0.03, "ωB97M-V": -0.38}, "agreement": "The slab's 4 methods with dispersion agree on the sign, and span 0.14 eV, or 33% of r²SCAN+rVV10's value.", "zero_point_term_to_add_eV": {"r²SCAN+rVV10": 0.08}}, {"quantity": "reaction energy to the lowest product found", "definition": "The same equation's energy, to the lowest product of a separate search over sites and conformers, which a learned potential proposed and DFT relaxed. No path to that product was calculated. This case's series take this value. Its route or site: by a relay. In it O60 is bonded to H104 and Si46; Si72 is bonded to F100, F101, O94 and O70; F101 is bonded to Si72; H104 is bonded to O60.", "eV": {"r²SCAN+rVV10": -0.73, "CCSD(T) on a cluster": -0.66, "HSE06-D3(BJ)": -0.62, "rev-vdW-DF2": -0.68, "RPBE": -0.55, "ωB97M-V": -0.69}, "agreement": "The slab's 4 methods with dispersion agree on the sign, and span 0.11 eV, or 15% of r²SCAN+rVV10's value. RPBE, without dispersion, has the same sign as r²SCAN+rVV10."}, {"quantity": "reaction energy before anything leaves", "definition": "The energy of the path's end less that of the reactants apart.", "eV": {"r²SCAN+rVV10": -1.23, "CCSD(T) on a cluster": -1.05, "HSE06-D3(BJ)": -1.05, "rev-vdW-DF2": -1.04, "RPBE": -0.33, "ωB97M-V": -1.1}, "agreement": "The slab's 4 methods with dispersion agree on the sign, and span 0.19 eV, or 15% of r²SCAN+rVV10's value. RPBE, without dispersion, has the same sign as r²SCAN+rVV10.", "zero_point_term_to_add_eV": {"r²SCAN+rVV10": 0.18}}, {"quantity": "desorption energy of what leaves", "definition": "The energy of the products apart less that of the path's end. It includes the surface's relaxation afterwards, and no barrier to it was searched for. In r²SCAN+rVV10 its surface after the step lies 0.31 eV above the lowest product found, so a better way to the gas may need up to that much less.", "eV": {"r²SCAN+rVV10": 0.81, "CCSD(T) on a cluster": 0.71, "HSE06-D3(BJ)": 0.77, "rev-vdW-DF2": 0.76, "RPBE": 0.36, "ωB97M-V": 0.72}, "agreement": "The slab's 4 methods with dispersion agree on the sign, and span 0.09 eV, or 11% of r²SCAN+rVV10's value. RPBE, without dispersion, has the same sign as r²SCAN+rVV10.", "zero_point_term_to_add_eV": {"r²SCAN+rVV10": -0.1}}], "rate_constants": {"about": "log₁₀ of rates in s⁻¹ over one saddle at one site, by harmonic transition-state theory. Each takes its method's energies, and r²SCAN+rVV10's quantum vibrations of the atoms that the zero-point terms cover, with those under 50 cm⁻¹ raised to that. The spread is that of the methods with dispersion. It isn't the whole error, since tunnelling, other paths, anharmonic motion and the other atoms' entropy are left out. None is given where a barrier is too low for the theory, or from a molecule that the method binds by under 3kT. They haven't been checked against measurements, and aren't rates of growth or etching.", "tables": [{"of": "From the adsorbed complex over saddle 2. The products lie above this saddle, so the whole step can be far slower.", "rates": [{"celsius": 25, "log10_per_second": {"r²SCAN+rVV10": 3.6, "CCSD(T) on a cluster": 5.1, "HSE06-D3(BJ)": 4.4, "rev-vdW-DF2": 3.4, "RPBE": 3.3, "ωB97M-V": 4.7}, "spread_in_decades": 1.7}, {"celsius": 250, "log10_per_second": {"r²SCAN+rVV10": 7.8, "CCSD(T) on a cluster": 8.6, "HSE06-D3(BJ)": 8.2, "rev-vdW-DF2": 7.7, "RPBE": 7.6, "ωB97M-V": 8.4}, "spread_in_decades": 0.9}, {"celsius": 600, "log10_per_second": {"r²SCAN+rVV10": 10.1, "CCSD(T) on a cluster": 10.6, "HSE06-D3(BJ)": 10.3, "rev-vdW-DF2": 10.0, "RPBE": 10.0, "ωB97M-V": 10.5}, "spread_in_decades": 0.6}]}, {"of": "Backwards from intermediate 2 over saddle 1. The molecule can desorb instead, so this doesn't rank gases by how readily they react.", "rates": [{"celsius": 25, "log10_per_second": {"r²SCAN+rVV10": 9.5, "CCSD(T) on a cluster": 9.2, "HSE06-D3(BJ)": 9.2, "rev-vdW-DF2": 10.1, "RPBE": null, "ωB97M-V": 9.5}, "spread_in_decades": 0.9}, {"celsius": 250, "log10_per_second": {"r²SCAN+rVV10": 11.3, "CCSD(T) on a cluster": 11.1, "HSE06-D3(BJ)": 11.1, "rev-vdW-DF2": 11.6, "RPBE": null, "ωB97M-V": 11.3}, "spread_in_decades": 0.5}, {"celsius": 600, "log10_per_second": {"r²SCAN+rVV10": 12.2, "CCSD(T) on a cluster": 12.1, "HSE06-D3(BJ)": 12.1, "rev-vdW-DF2": null, "RPBE": null, "ωB97M-V": 12.2}}]}]}, "notes": ["In the adsorbed complex a proton is already shared or has passed to a base, and no other bond has changed. That is the lowest state found before the highest saddle.", "The path was built on another form of the surface, to which the potential relaxed it. In DFT that lies 0.04 eV below the prepared one, whose place it takes as the reference.", "Where two minima follow each other on the path, the saddle between them wasn't located. They can differ in conformation or in bonding."], "states": {"about": "All of these are r²SCAN+rVV10's, unless a key names another method. An atom's number is its place in the cell, and a bonded neighbour is any atom within about 1.3 times the sum of the covalent radii, which at a saddle can be a mere contact. Energies count from the surface before the step, with any arriving gas far away. An imaginary wavenumber is from DFT's curvature along a direction that the optimiser's model gave, so its size is a lower limit. Stiff vibrations are the harmonic ones above 1300 cm⁻¹, of the atoms around the reacting bonds alone. A slab's gap and edges are those of the whole thin slab at its k-points, surface states and underside included, so they aren't the material's own. Where a molecule has no bound empty level, its LUMO is a state of its box. The dipole is the whole cell's, and is positive where its positive end is on top.", "in_order": [{"state": "the surface before the step", "is": "a minimum", "lengths_Å": {"Si72–O70": 1.61}, "stiff_vibrations_per_cm": [3561], "bonded_neighbours_Å": {"O70": "Si79 1.61, Si72 1.61", "Si72": "F100 1.59, O94 1.59, O70 1.61, O60 1.63"}, "bader_charges_e": {"O70": -1.68, "Si72": 3.36}, "gap_eV": {"r²SCAN+rVV10": 6.39, "HSE06-D3(BJ)": 7.5}, "band_edges_from_the_vacuum_eV": {"r²SCAN+rVV10": {"highest_filled": -8.2, "lowest_empty": -1.81}, "HSE06-D3(BJ)": {"highest_filled": -9.12, "lowest_empty": -1.62}}, "dipole_e_Å": -0.41, "angles_deg": {"Si72–O70–Si79": 141}}, {"state": "the first arriving gas", "is": "a molecule of HF", "lengths_Å": {"F101–H102": 0.92}, "stiff_vibrations_per_cm": [4095], "bonded_neighbours_Å": {"F101": "H102 0.92", "H102": "F101 0.92"}, "bader_charges_e": {"F101": -0.72, "H102": 0.72}, "homo_lumo_gap_eV": {"r²SCAN+rVV10": 9.73, "HSE06-D3(BJ)": 10.74}}, {"state": "the second arriving gas", "is": "a molecule of NH₃", "lengths_Å": {"N103–H104": 1.01}, "stiff_vibrations_per_cm": [1670, 1671, 3475, 3592, 3594], "bonded_neighbours_Å": {"N103": "H106 1.01, H104 1.01, H105 1.01", "H104": "N103 1.01"}, "bader_charges_e": {"N103": -1.05, "H104": 0.35}, "homo_lumo_gap_eV": {"r²SCAN+rVV10": 6.23, "HSE06-D3(BJ)": 6.76}}, {"state": "the adsorbed complex", "is": "a minimum off the path, the lowest that was found before the step's heavy atoms react, which may lie at another site", "energy_eV": -1.74, "lengths_Å": {"N103–H102": 1.14, "F101–H102": 1.31, "N103–H104": 1.03, "F101–H97": 1.61, "F101–H93": 1.83}, "bonded_neighbours_Å": {"H93": "O92 0.97", "H97": "O96 1.00", "F101": "none", "H102": "N103 1.14", "N103": "H105 1.01, H106 1.02, H104 1.03, H102 1.14", "H104": "N103 1.03"}, "bader_charges_e": {"H93": 0.65, "H97": 0.66, "F101": -0.8, "H102": 0.6, "N103": -1.13, "H104": 0.49, "sum over the atoms from the gas": 0.04}, "gap_eV": {"r²SCAN+rVV10": 6.38, "HSE06-D3(BJ)": 7.38}, "dipole_e_Å": 0.23}, {"state": "the path's start", "is": "a minimum", "energy_eV": -1.37, "lengths_Å": {"Si72–F101": 3.89, "N103–H102": 1.44, "O70–H104": 2.77, "F101–H102": 1.04, "N103–H104": 1.01, "Si72–O70": 1.61}}, {"state": "saddle 1", "is": "a saddle", "energy_eV": -1.13, "lengths_Å": {"Si72–F101": 2.31, "N103–H102": 1.19, "O70–H104": 2.89, "F101–H102": 1.25, "N103–H104": 1.02, "Si72–O70": 1.63}, "angles_deg": {"H102–F101–Si72": 96, "O70–Si72–F101": 78, "F101–H102–N103": 175, "H104–N103–H102": 110, "N103–H104–O70": 88, "Si72–O70–H104": 110}, "imaginary_wavenumber_per_cm": 140, "bonded_neighbours_Å": {"O70": "Si79 1.62, Si72 1.63", "Si72": "F100 1.59, O94 1.62, O70 1.63, O60 1.65", "F101": "H102 1.25", "H102": "N103 1.19, F101 1.25", "N103": "H106 1.01, H104 1.02, H105 1.02, H102 1.19", "H104": "N103 1.02"}, "bader_charges_e": {"O70": -1.68, "Si72": 3.35, "F101": -0.8, "H102": 0.62, "N103": -1.1, "H104": 0.43}, "gap_eV": {"r²SCAN+rVV10": 6.35, "HSE06-D3(BJ)": 7.46}, "dipole_e_Å": -0.22}, {"state": "intermediate 1", "is": "a minimum", "energy_eV": -1.29, "lengths_Å": {"Si72–F101": 1.79, "N103–H102": 1.05, "O70–H104": 2.62, "F101–H102": 1.62, "N103–H104": 1.02, "Si72–O70": 1.67}}, {"state": "intermediate 2", "is": "a minimum", "energy_eV": -1.44, "lengths_Å": {"Si72–F101": 1.63, "N103–H102": 1.01, "O70–H104": 1.69, "F101–H102": 3.09, "N103–H104": 1.06, "Si72–O70": 1.79}, "bonded_neighbours_Å": {"O70": "Si79 1.61, Si72 1.79", "Si72": "F101 1.63, F100 1.65, O60 1.69, O94 1.70, O70 1.79", "F101": "Si72 1.63", "H102": "N103 1.01", "N103": "H102 1.01, H106 1.02, H105 1.04, H104 1.06", "H104": "N103 1.06"}, "bader_charges_e": {"O70": -1.64, "Si72": 3.37, "F101": -0.88, "H102": 0.44, "N103": -1.11, "H104": 0.54}, "gap_eV": {"r²SCAN+rVV10": 5.88, "HSE06-D3(BJ)": 7.0}, "dipole_e_Å": -0.15}, {"state": "saddle 2", "is": "a saddle", "energy_eV": -1.12, "lengths_Å": {"Si72–F101": 1.6, "N103–H102": 1.01, "O70–H104": 1.13, "F101–H102": 3.12, "N103–H104": 1.39, "Si72–O70": 2.26}, "angles_deg": {"H102–F101–Si72": 118, "O70–Si72–F101": 78, "F101–H102–N103": 74, "H104–N103–H102": 111, "N103–H104–O70": 178, "Si72–O70–H104": 111}, "imaginary_wavenumber_per_cm": 150, "bonded_neighbours_Å": {"O70": "H104 1.13, Si79 1.62, Si72 2.26", "Si72": "F100 1.59, F101 1.60, O60 1.63, O94 1.65, O70 2.26", "F101": "Si72 1.60", "H102": "N103 1.01", "N103": "H102 1.01, H106 1.01, H105 1.02", "H104": "O70 1.13"}, "bader_charges_e": {"O70": -1.53, "Si72": 3.37, "F101": -0.87, "H102": 0.39, "N103": -1.11, "H104": 0.61}, "gap_eV": {"r²SCAN+rVV10": 6.21, "HSE06-D3(BJ)": 7.25}, "dipole_e_Å": -0.28}, {"state": "the path's end", "is": "a minimum", "energy_eV": -1.23, "lengths_Å": {"Si72–F101": 1.58, "N103–H102": 1.01, "O70–H104": 1.03, "F101–H102": 3.7, "N103–H104": 1.61, "Si72–O70": 2.86}, "stiff_vibrations_per_cm": [1327, 1658, 1671, 2526, 3445, 3560, 3591, 3789], "bonded_neighbours_Å": {"O70": "H104 1.03, Si79 1.61", "Si72": "F101 1.58, F100 1.58, O60 1.61, O94 1.62", "F101": "Si72 1.58", "H102": "N103 1.01", "N103": "H102 1.01, H106 1.01, H105 1.02", "H104": "O70 1.03"}, "bader_charges_e": {"O70": -1.52, "Si72": 3.37, "F101": -0.86, "H102": 0.38, "N103": -1.1, "H104": 0.63}, "gap_eV": {"r²SCAN+rVV10": 5.78, "HSE06-D3(BJ)": 6.78}, "dipole_e_Å": -0.3}, {"state": "the surface after the step", "is": "a minimum", "lengths_Å": {"Si72–F101": 1.58, "O70–H104": 0.96, "Si72–O70": 2.96}, "stiff_vibrations_per_cm": [3763, 3835], "bonded_neighbours_Å": {"O70": "H104 0.96, Si79 1.63", "Si72": "F101 1.58, F100 1.58, O94 1.61, O60 1.61", "F101": "Si72 1.58", "H104": "O70 0.96"}, "bader_charges_e": {"O70": -1.44, "Si72": 3.37, "F101": -0.86, "H104": 0.62}, "gap_eV": {"r²SCAN+rVV10": 6.4, "HSE06-D3(BJ)": 7.53}, "band_edges_from_the_vacuum_eV": {"r²SCAN+rVV10": {"highest_filled": -8.38, "lowest_empty": -1.98}, "HSE06-D3(BJ)": {"highest_filled": -9.3, "lowest_empty": -1.77}}, "dipole_e_Å": -0.53}, {"state": "the leaving gas", "is": "a molecule of NH₃", "lengths_Å": {"N103–H102": 1.01}, "stiff_vibrations_per_cm": [1669, 1669, 3474, 3591, 3592], "bonded_neighbours_Å": {"H102": "N103 1.01", "N103": "H102 1.01, H106 1.01, H105 1.01"}, "bader_charges_e": {"H102": 0.35, "N103": -1.05}, "homo_lumo_gap_eV": {"r²SCAN+rVV10": 6.23, "HSE06-D3(BJ)": 6.76}}]}, "structures": {"about": "Positions in Å of the reacting groups and the atoms that hold them, with the vacuum along +z. The minima and saddles are r²SCAN+rVV10's. The slab is periodic in its plane, so two bonded atoms may be printed a cell apart.", "the path's start": "O60 7.92 6.07 13.17; O70 9.74 7.06 14.81; Si72 8.23 6.50 14.71; Si79 11.25 6.49 14.87; O94 7.21 7.54 15.38; F100 8.13 5.19 15.58; F101 10.18 5.84 18.01; H102 9.86 6.82 17.89; N103 9.43 8.18 17.66; H104 10.10 8.65 17.06; H105 8.53 8.19 17.18; H106 9.35 8.71 18.51", "saddle 1": "O60 7.94 5.97 13.08; O70 9.68 7.09 14.63; Si72 8.32 6.19 14.67; Si79 11.20 6.56 14.85; O94 7.03 6.94 15.32; F100 8.59 4.67 15.06; F101 8.88 6.28 16.91; H102 8.79 7.52 17.02; N103 8.73 8.71 17.02; H104 9.61 9.10 16.71; H105 8.01 9.01 16.35; H106 8.51 9.09 17.93", "saddle 2": "O60 7.92 6.01 13.16; O70 9.64 7.25 14.73; Si72 7.66 6.16 14.76; Si79 11.12 6.61 14.77; O94 6.27 5.31 15.02; F100 8.53 5.33 15.81; F101 7.25 7.60 15.30; H102 9.30 9.13 17.08; N103 9.55 9.35 16.12; H104 9.58 8.20 15.34; H105 8.86 10.01 15.77; H106 10.45 9.81 16.13", "the path's end": "O60 7.83 5.97 13.10; O70 9.71 7.47 14.67; Si72 7.29 5.96 14.62; Si79 11.12 6.70 14.80; O94 5.92 5.12 14.76; F100 8.34 5.27 15.58; F101 6.98 7.38 15.22; H102 9.39 9.22 17.33; N103 9.56 9.49 16.37; H104 9.62 8.25 15.33; H105 8.83 10.13 16.09; H106 10.44 9.99 16.35"}, "run_times": ["r²SCAN+rVV10 relaxation, with the learned potential PET-MAD choosing the steps, 19 runs (100 to 106 atoms): 42 to 557 s each on 16 vCPUs (AMD EPYC, AMD EPYC 9755, Intel Xeon, Intel Xeon Platinum 8488C).", "r²SCAN+rVV10 single point, with a search for lower electronic states, 25 runs (100 to 106 atoms): 41 to 135 s each on 16 vCPUs (AMD EPYC, AMD EPYC 9755, Intel Xeon, Intel Xeon 6975P-C).", "search for the lowest product with the learned potential PET-MAD and D3(BJ), 2 runs (102 to 106 atoms): 545 to 550 s each on 16 vCPUs (Intel Xeon).", "search for the step's paths with the learned potential PET-MAD and D3(BJ) (106 atoms): 7,521 s on 16 vCPUs (AMD EPYC).", "starts for a second search with the learned potential PET-MAD and D3(BJ) (106 atoms): 647 s on 8 vCPUs (AMD EPYC).", "searches for saddles and their ends with a learned potential, and not DFT (106 atoms): 144 s on one shared H100.", "single points on a second search's paths with the learned potential PET-MAD and D3(BJ) (106 atoms): 260 s on 4 vCPUs (Intel Xeon).", "r²SCAN+rVV10 relaxation of a molecule in the DFT code, with the learned potential PET-MAD choosing the steps, 4 runs (2 to 4 atoms): 11 to 21 s each on 8 vCPUs (AMD EPYC).", "r²SCAN+rVV10 single point of a molecule in the DFT code, with a search for lower electronic states, 4 runs (2 to 4 atoms): 17 to 28 s each on 8 vCPUs (AMD EPYC, Intel Xeon).", "r²SCAN+rVV10 search for saddles and their ends in the DFT code, with the learned potential PET-MAD choosing the steps (106 atoms): 1,035 s on 16 vCPUs (AMD EPYC).", "first guesses at the step's saddles with the learned potential PET-MAD and D3(BJ) (102 atoms): 385 s on 16 vCPUs (Intel Xeon).", "relaxations with a learned potential, and not DFT (102 atoms): 44 s on one shared H100.", "checks of the proposed structures with the learned potential PET-MAD and D3(BJ) (102 atoms): 78 s on 8 vCPUs (Intel Xeon).", "rev-vdW-DF2 single point, with a search for lower electronic states, 3 runs (100 to 106 atoms): 37 to 42 s each on 16 vCPUs (AMD EPYC).", "RPBE single point, with a search for lower electronic states, 3 runs (100 to 106 atoms): 20 to 32 s each on 16 vCPUs (AMD EPYC, Intel Xeon 6975P-C).", "HSE06-D3(BJ) single point, with a search for lower electronic states (102 atoms): 290 s on 16 vCPUs (Intel Xeon).", "ωB97M-V single point, with a search for lower electronic states (102 atoms): 417 s on 16 vCPUs (AMD EPYC).", "rev-vdW-DF2 single point of a molecule in the DFT code, with a search for lower electronic states, 3 runs (2 to 4 atoms): 9 to 15 s each on 8 vCPUs (AMD EPYC).", "RPBE single point of a molecule in the DFT code, with a search for lower electronic states, 3 runs (2 to 4 atoms): 6 to 8 s each on 8 vCPUs (AMD EPYC).", "HSE06-D3(BJ) single point of a molecule in the DFT code, with a search for lower electronic states, 3 runs (2 to 4 atoms): 10 to 13 s each on 8 vCPUs (AMD EPYC).", "ωB97M-V single point of a molecule in the DFT code, with a search for lower electronic states, 3 runs (2 to 4 atoms): 30 to 43 s each on 8 vCPUs (AMD EPYC).", "HSE06-D3(BJ) single point, with a search for lower electronic states, 2 runs (100 to 106 atoms): 13 to 14 s each on one H200.", "ωB97M-V single point, with a search for lower electronic states, 2 runs (100 to 106 atoms): 22 s each on one H200.", "rev-vdW-DF2 single points on 5 structures in the DFT code, with a search for lower electronic states (106 atoms): 323 s on 16 vCPUs (AMD EPYC 9755).", "RPBE single points on 5 structures in the DFT code, with a search for lower electronic states (106 atoms): 227 s on 16 vCPUs (AMD EPYC 9755).", "HSE06-D3(BJ) single points on 5 structures in the DFT code, with a search for lower electronic states (106 atoms): 66 s on one H100.", "ωB97M-V single points on 5 structures in the DFT code, with a search for lower electronic states (106 atoms): 121 s on one H100.", "r²SCAN+rVV10 force constants by finite differences in the DFT code, 7 runs (100 to 106 atoms): 311 to 1,229 s each on 16 vCPUs (AMD EPYC, AMD EPYC 9755, Intel Xeon).", "r²SCAN+rVV10 force constants by finite differences in the DFT code, 3 runs (2 to 4 atoms): 25 to 72 s each on 8 vCPUs (AMD EPYC).", "search for adsorbed complexes with the learned potential PET-MAD and D3(BJ), 2 runs (106 atoms): 800 to 1,212 s each on 16 vCPUs (AMD EPYC, Intel Xeon).", "single points of a molecule or a capped cluster in HSE06-D3(BJ), ωB97M-V, r²SCAN+rVV10, in a triple-zeta basis, in the DFT code, 12 runs (2 to 17 atoms): 3 to 71 s each on 8 vCPUs (AMD EPYC, AMD EPYC 9755, Intel Xeon).", "CCSD(T) of a molecule or a capped cluster in a triple-zeta basis, with MP2 in a quadruple-zeta one, in the DFT code, 9 runs (11 to 17 atoms): 24 to 82 s each on 16 vCPUs (AMD EPYC, AMD EPYC 9755, Intel Xeon).", "CCSD(T) of a molecule or a capped cluster in a triple-zeta basis, with MP2 in a quadruple-zeta one, in the DFT code, 3 runs (2 to 4 atoms): 4 s each on 8 vCPUs (AMD EPYC)."]}